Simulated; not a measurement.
{"formula": "Si3N4", "space_group": "P31c", "property": "a dopant's or impurity's charge states, levels and formation energy", "of": {"defect": "Sb on Si's site", "site": ["Si", "6c", 0.082, 0.5124, 0]}, "series": ["Guests on Si's site in Si3N4 (P31c)", "Sb on Si's site in different crystals"], "results": {"r²SCAN": {"method": {"name": "r²SCAN supercell at one k-point, searched from several starting structures in PBEsol, corrected for its size, and set against HSE06's band edges, with the energies of the states that are stable or nearly so from a larger supercell of 168 atoms", "program": "VASP 6.6.1 for the supercells and the alignment of the band edges, and our DFT code for the host's permittivities, gap in HSE06 and competing phases, with our own scripts for the search, the relaxations and the size correction", "known_error": "As it's run here, 16 levels of single donors were 0.12 eV from measured ones on average, or 39% of their mean depth. It gave no value for 4 more, which may be the harder ones. The tests of the method as it's run here weren't blind: the calculation, and our rules for which values count, were refined after results on those cases had been seen, though nothing was fitted to them. With earlier builds and no larger supercell, a blind test missed our pass mark on 20 donors, whose depths were 0.15 eV from measured ones on average (75% of the mean depth). Formation energies were checked only for 8 interstitial 3d metals in Si, and were 0.43 eV (16%) from measured ones on average, and mostly too low.", "formation_energies": "They are VASP's, all lowered by 0.01 eV, which is our DFT code's difference from it on single points at a charge of +1, each with its own elements. That is because VASP's PAW files here are lighter. At a charge of −5 the shifted energy still lies about 0.15 eV above our DFT code's."}, "values": {"host_band_gap_in_HSE06_eV": 6.13, "stable_charges": [1, -1, -2, -3], "further_charges_may_be_stable": true, "transition_levels": [{"charges": "+1/-1", "above_valence_band_eV": 3.14, "below_conduction_band_eV": 2.99}, {"charges": "-1/-2", "above_valence_band_eV": 5.47, "below_conduction_band_eV": 0.66}, {"charges": "-2/-3", "above_valence_band_eV": 5.64, "below_conduction_band_eV": 0.49}], "formation_energy_with_fermi_level_at_valence_band_top_eV": {"+1": 1.9, "0": 5.43, "-1": 8.19, "-2": 13.66, "-3": 19.3}, "formation_energy_with_fermi_level_in_mid_gap_eV": 4.97, "growth_for_these_energies": {"favours_the_defect": "most", "chemical_potentials_from_elements_at_0_K_eV": {"Sb": 0.0, "Si": -1.6}, "in_equilibrium_with": ["N₂ gas at 1000 K and 1 bar", "elemental Sb"]}, "unpaired_electrons": {"+1": 0, "-1": 0, "-2": 1, "-3": 0}, "capture_of_a_carrier": {"charge_before": 0, "captures": "electron", "zero_phonon_line_eV": 3.37, "relaxation_energy_eV": 1.98, "mean_phonon_energy_meV": null, "huang_rhys_factor": null, "classical_barrier_to_nonradiative_capture_eV": null, "emission_peak_if_radiative_eV": 1.39, "emission_width_at_300_K_eV": null}}, "bader_charges": {"method": "Bader's partition of r²SCAN's density in our DFT code, on VASP's structures and spins, in units of e. They are usually much smaller than formal charges.", "by_the_cell's_charge": {"+1": {"guest": 2.6, "atom_that_it_replaces": 3.21, "nearest_neighbours": [{"element": "N", "count": 4, "mean_charge": -2.09, "in_the_perfect_crystal": -2.41}]}, "−1": {"guest": 1.71, "atom_that_it_replaces": 3.21, "nearest_neighbours": [{"element": "N", "count": 3, "mean_charge": -2.19, "in_the_perfect_crystal": -2.41}]}, "−2": {"guest": 1.23, "atom_that_it_replaces": 3.21, "nearest_neighbours": [{"element": "N", "count": 3, "mean_charge": -2.23, "in_the_perfect_crystal": -2.41}]}, "−3": {"guest": 0.71, "atom_that_it_replaces": 3.21, "nearest_neighbours": [{"element": "N", "count": 3, "mean_charge": -2.24, "in_the_perfect_crystal": -2.41}]}, "−5": {"guest": 0.35, "atom_that_it_replaces": 3.21, "nearest_neighbours": [{"element": "Si", "count": 2, "mean_charge": 2.56, "in_the_perfect_crystal": 3.21}, {"element": "N", "count": 3, "mean_charge": -2.32, "in_the_perfect_crystal": -2.41}]}}}, "second_code": {"method": "Our DFT code repeated the stable states in r²SCAN as single points on VASP's structures and spins, with its own PAW files and its own energies of the elements. It then searched each for a lower electronic state, with the spin free and the atoms held. The structures, the band edges, any change in a larger supercell and any hydrogen-like estimate are taken from the first calculation, so those aren't checked.", "levels_above_valence_band": {"(+1/−1)": {"VASP_eV": 3.14, "dft_eV": 3.15, "difference_as_percent_of_the_gap": 0.1}, "(−1/−2)": {"VASP_eV": 5.47, "dft_eV": 5.46, "difference_as_percent_of_the_gap": -0.3}, "(−2/−3)": {"VASP_eV": 5.64, "dft_eV": 5.6, "difference_as_percent_of_the_gap": -0.7}}, "formation_energy_from_the_elements_in_mid_gap": {"VASP_eV": 6.58, "dft_eV": 6.57, "difference_as_percent": -0.2}, "search_by_charge": {"+1": "It found no state more than 0.05 eV lower.", "−1": "It found no state more than 0.05 eV lower.", "−2": "It found no state more than 0.05 eV lower.", "−3": "It found no state more than 0.05 eV lower.", "−5": "It found no state more than 0.05 eV lower."}}, "g0w0": {"method": "Our DFT code ran G₀W₀ from r²SCAN, without spin–orbit coupling, on the host's own cell, with a k-mesh of 3×2×2, and on the defect's closed shells, with the supercell's 84 sites and one k-point. A closed shell's quasiparticle gives the level with the atoms held, and our own code corrects that for the cell's size, taking its charge as a point. VASP's energy of the relaxation that follows is added where an electron leaves, and subtracted where one arrives. A level that takes several electrons at once is the mean of its steps. These levels weren't converged in the cell's size or checked against measurements, and a d or f level can depend strongly on the functional from which G₀W₀ starts.", "host's_gap_eV": 6.94, "levels": {"(+1/−1)": {"r²SCAN's_level_as_percent_of_HSE06's_gap": 51, "G₀W₀'s_level_above_its_valence_band_eV": 3.36, "as_percent_of_its_gap": 48, "steps": [{"from_charge": 1, "to_charge": 0, "G₀W₀'s_level_with_the_atoms_held_eV": 5.05, "r²SCAN's_relaxation_energy_eV": 1.2, "change_in_a_larger_supercell_eV": -0.02}, {"from_charge": -1, "to_charge": 0, "G₀W₀'s_level_with_the_atoms_held_eV": 1.62, "r²SCAN's_relaxation_energy_eV": 1.27}]}, "(−1/−2)": {"r²SCAN's_level_as_percent_of_HSE06's_gap": 89, "G₀W₀'s_level_above_its_valence_band_eV": 5.88, "as_percent_of_its_gap": 85, "steps": [{"from_charge": -1, "to_charge": -2, "G₀W₀'s_level_with_the_atoms_held_eV": 7.02, "r²SCAN's_relaxation_energy_eV": 1.08, "change_in_a_larger_supercell_eV": -0.07}]}, "(−2/−3)": {"r²SCAN's_level_as_percent_of_HSE06's_gap": 92, "G₀W₀'s_level_above_its_valence_band_eV": 5.88, "as_percent_of_its_gap": 85, "steps": [{"from_charge": -3, "to_charge": -2, "G₀W₀'s_level_with_the_atoms_held_eV": 4.85, "r²SCAN's_relaxation_energy_eV": 1.11, "change_in_a_larger_supercell_eV": -0.07}]}}}}, "HSE06": {"method": {"name": "HSE06 supercell at one k-point, with the atoms relaxed from where r²SCAN left them after a search in PBEsol, and corrected for its size, with r²SCAN's changes of energy in a larger supercell of 168 atoms", "program": "Our DFT code, after the semilocal runs in VASP 6.6.1, with our own scripts for the search, the relaxations and the size correction", "known_error": "As it's run here, 19 levels of single donors were 0.10 eV from measured ones on average, or 32% of their mean depth. It gave no value for 1 more, which may be the harder ones. The tests of the method as it's run here weren't blind: the calculation, and our rules for which values count, were refined after results on those cases had been seen, though nothing was fitted to them. With an earlier build of VASP, no larger supercell and the atoms held, a blind test missed our pass mark on 20 donors, whose depths were 0.13 eV from measured ones on average (59% of the mean depth)."}, "values": {"host_band_gap_eV": 6.13, "stable_charges": null, "transition_levels": [{"charges": "+1/-1", "above_valence_band_eV": 3.16, "below_conduction_band_eV": 2.97}, {"charges": "-1/-2", "above_valence_band_eV": 5.43, "below_conduction_band_eV": 0.71}, {"charges": "-2/-3", "above_valence_band_eV": 5.49, "below_conduction_band_eV": 0.64}, {"charges": "-3/-4", "above_valence_band_eV": 5.7, "below_conduction_band_eV": 0.43}, {"charges": "-4/-5", "above_valence_band_eV": null, "below_conduction_band_eV": null}]}}, "DD-RSH-CAM": {"method": {"name": "DD-RSH-CAM supercell at one k-point, with the atoms relaxed from where r²SCAN left them after a search in PBEsol, and corrected for its size, with r²SCAN's changes of energy in a larger supercell of 168 atoms", "program": "Our DFT code, after the semilocal runs in VASP 6.6.1, with our own scripts for the search, the relaxations and the size correction", "known_error": "As it's run here, 20 levels of single donors were 0.15 eV from measured ones on average, or 50% of their mean depth, and mostly too deep. The tests of the method as it's run here weren't blind: the calculation, and our rules for which values count, were refined after results on those cases had been seen, though nothing was fitted to them. With an earlier build of VASP, no larger supercell and the atoms held, a blind test missed our pass mark on 17 donors, whose depths were 0.19 eV from measured ones on average (79% of the mean depth)."}, "values": {"host_band_gap_eV": 7.26, "stable_charges": null, "transition_levels": [{"charges": "+1/-1", "above_valence_band_eV": 3.96, "below_conduction_band_eV": 3.3}, {"charges": "-1/-2", "above_valence_band_eV": 6.15, "below_conduction_band_eV": 1.11}, {"charges": "-2/-3", "above_valence_band_eV": 6.22, "below_conduction_band_eV": 1.04}, {"charges": "-3/-4", "above_valence_band_eV": 6.37, "below_conduction_band_eV": 0.89}, {"charges": "-4/-5", "above_valence_band_eV": null, "below_conduction_band_eV": null}]}}}, "agreement": "This defect has no settled list of stable charges in HSE06 or DD-RSH-CAM, so the functionals aren't compared on those, or on whether it has donor or acceptor levels. Of the levels that can be compared, (−2/−3) differs most: r²SCAN, HSE06 and DD-RSH-CAM put it 92%, 90% and 86% of the way up their gaps, and differ by 6% of the gap. Levels that aren't settled in HSE06 and DD-RSH-CAM are left out of this comparison, and may differ more. These results aren't independent: the hybrids start from r²SCAN's structures and spins, or from each other's, and try no other charge, and r²SCAN takes HSE06's band edges.", "formation_energy_from_the_elements_in_mid_gap": {"about": "The guest comes from its element at 0 K, and any atom that it replaces returns to its own, so no compound limits their chemical potentials. The Fermi level is in the middle of HSE06's gap, and each method has its own lowest charge there. The elements have r²SCAN's structures and magnetic orders in each method, but for weak moments and moves worth under 0.05 eV, and any change that r²SCAN found in a larger supercell is added in each. Unless it's noted otherwise, the r²SCAN and rev-vdW-DF2 values are VASP's, shifted by our DFT code's difference from it on single points in r²SCAN. The HSE06 value comes from the same code and supercells as its levels, with no dispersion forces. The rev-vdW-DF2 value comes from single points in VASP on r²SCAN's structures and spins, at each charge within 0.5 eV of the lowest in r²SCAN. HSE06's and rev-vdW-DF2's formation energies haven't been checked against measurements. The charge in mid-gap is +1 in r²SCAN, −1 in rev-vdW-DF2.", "r²SCAN": {"program": "VASP, shifted towards our DFT code", "charge": 1, "energy_eV": 6.57}, "HSE06": {"no_value": "It isn't settled in this method."}, "rev-vdW-DF2": {"program": "VASP, shifted towards our DFT code", "charge": -1, "energy_eV": 6.22}, "agreement": {"on_the_sign": "they agree", "spread_eV": 0.35, "spread_as_percent_of_the_mean_size": 5}}, "explaining_quantities": {"about": "These are for the first supercell, and the charges that came out stable, except those whose energy is only an estimate. Each functional relaxes from the last one's structure, and stops once it's predicted to gain under 8 meV more (16 in r²SCAN, after its first step), so distances may be a few hundredths of an Å off its own minimum, or still the last one's. One k-point can split bonds that should be equal, by as much as 6% for a soft centre in a narrow gap, and so a splitting of that size doesn't show a real distortion. A guest's move off its site may be false too. Orbitals are Kohn–Sham ones at the supercell's one k-point, which misses the band edges, and count from that functional's own valence-band top with no correction for the cell's charge, so they aren't transition levels. The nearest atoms needn't all be bonded.", "host_band_edges_on_r²SCAN's_structure_with_the_mean_potentials_aligned": {"r²SCAN": {"valence_band_top_eV": 0.0, "conduction_band_bottom_eV": 5.33}, "HSE06": {"valence_band_top_eV": -0.71, "conduction_band_bottom_eV": 5.42}}, "host_static_permittivity_in_r²SCAN_principal_values": [7.6, 7.8, 7.8], "r²SCAN": {"moments_and_shares": "within VASP's atomic spheres", "nearest_atoms_of_the_replaced_atom_Å": {"N": [1.73, 1.74, 1.74, 1.75]}, "by_charge": {"+1": {"no_atom_moved_in_this_functional": true, "nearest_atoms_Å": {"N": [1.93, 1.94, 1.96, 1.96]}, "guest_off_its_site_Å": 0.1, "largest_move_of_a_host_atom_Å": 0.27, "the_cell's_moment_μB": 0, "highest_filled_orbital": {"eV": -0.18, "percent_on_the_guest": 0}, "lowest_empty_orbital": {"eV": 3.72, "percent_on_the_guest": 35}}, "-1": {"nearest_atoms_Å": {"N": [2.06, 2.06, 2.09, 2.65]}, "guest_off_its_site_Å": 1.69, "largest_move_of_a_host_atom_Å": 0.24, "the_cell's_moment_μB": 0, "highest_filled_orbital": {"eV": 1.18, "percent_on_the_guest": 1}, "lowest_empty_orbital": {"eV": 5.0, "percent_on_the_guest": 43}}, "-2": {"nearest_atoms_Å": {"N": [2.07, 2.08, 2.31], "Si": [2.74]}, "guest_off_its_site_Å": 1.72, "largest_move_of_a_host_atom_Å": 0.3, "the_cell's_moment_μB": 1, "moment_on_the_guest_μB": 0.24, "highest_filled_orbital": {"eV": 3.52, "percent_on_the_guest": 42}, "lowest_empty_orbital": {"eV": 4.76, "percent_on_the_guest": 45}}, "-3": {"nearest_atoms_Å": {"N": [2.09, 2.13, 2.46], "Si": [2.56]}, "guest_off_its_site_Å": 1.74, "largest_move_of_a_host_atom_Å": 0.39, "the_cell's_moment_μB": 0, "highest_filled_orbital": {"eV": 3.29, "percent_on_the_guest": 37}, "lowest_empty_orbital": {"eV": 5.4, "percent_on_the_guest": 40}}, "-5": {"is_settled": false, "nearest_atoms_Å": {"N": [2.23, 2.24, 2.65, 2.76], "Si": [2.48, 2.53]}, "guest_off_its_site_Å": 0.61, "largest_move_of_a_host_atom_Å": 1.59, "the_cell's_moment_μB": 0, "highest_filled_orbital": {"eV": 2.59, "percent_on_the_guest": 29}, "lowest_empty_orbital": {"eV": 5.16, "percent_on_the_guest": 29}}}}, "HSE06": {"moments_and_shares": "Hirshfeld's and Voronoi's, in our DFT code", "nearest_atoms_of_the_replaced_atom_Å": {"N": [1.73, 1.74, 1.74, 1.75]}, "by_charge": {"+1": {"is_settled": false, "nearest_atoms_Å": {"N": [1.91, 1.92, 1.94, 1.94]}, "guest_off_its_site_Å": 0.09, "largest_move_of_a_host_atom_Å": 0.25, "the_cell's_moment_μB": 0, "highest_filled_orbital": {"eV": -0.19, "percent_on_the_guest": 0}, "lowest_empty_orbital": {"eV": 4.92, "percent_on_the_guest": 29}}, "-1": {"is_settled": false, "nearest_atoms_Å": {"N": [2.06, 2.06, 2.08, 2.66]}, "guest_off_its_site_Å": 1.69, "largest_move_of_a_host_atom_Å": 0.24, "the_cell's_moment_μB": 0, "highest_filled_orbital": {"eV": 1.13, "percent_on_the_guest": 2}, "lowest_empty_orbital": {"eV": 5.84, "percent_on_the_guest": 29}}, "-2": {"is_settled": false, "nearest_atoms_Å": {"N": [2.06, 2.1, 2.31], "Si": [2.75]}, "guest_off_its_site_Å": 1.75, "largest_move_of_a_host_atom_Å": 0.28, "the_cell's_moment_μB": 1, "moment_on_the_guest_μB": 0.38, "highest_filled_orbital": {"eV": 3.91, "percent_on_the_guest": 34}, "lowest_empty_orbital": {"eV": 5.58, "percent_on_the_guest": 33}}, "-3": {"is_settled": false, "nearest_atoms_Å": {"N": [2.07, 2.11, 2.47], "Si": [2.55]}, "guest_off_its_site_Å": 1.74, "largest_move_of_a_host_atom_Å": 0.37, "the_cell's_moment_μB": 0, "highest_filled_orbital": {"eV": 3.54, "percent_on_the_guest": 30}, "lowest_empty_orbital": {"eV": 6.27, "percent_on_the_guest": 21}}, "-4": {"is_settled": false, "nearest_atoms_Å": {"N": [2.13, 2.17, 2.22, 2.65], "Si": [2.47, 2.49]}, "guest_off_its_site_Å": 0.62, "largest_move_of_a_host_atom_Å": 1.6, "the_cell's_moment_μB": 1, "moment_on_the_guest_μB": 0.37, "highest_filled_orbital": {"eV": 3.37, "percent_on_the_guest": 33}, "lowest_empty_orbital": {"eV": 4.85, "percent_on_the_guest": 31}}, "-5": {"is_settled": false, "nearest_atoms_Å": {"N": [2.19, 2.23, 2.66], "Si": [2.48, 2.52]}, "guest_off_its_site_Å": 0.6, "largest_move_of_a_host_atom_Å": 1.59, "the_cell's_moment_μB": 0, "highest_filled_orbital": {"eV": 2.86, "percent_on_the_guest": 28}, "lowest_empty_orbital": {"eV": 6.04, "percent_on_the_guest": 16}}}}, "DD-RSH-CAM": {"moments_and_shares": "Hirshfeld's and Voronoi's, in our DFT code", "nearest_atoms_of_the_replaced_atom_Å": {"N": [1.73, 1.74, 1.74, 1.75]}, "by_charge": {"+1": {"is_settled": false, "nearest_atoms_Å": {"N": [1.91, 1.92, 1.94, 1.94]}, "guest_off_its_site_Å": 0.09, "largest_move_of_a_host_atom_Å": 0.24, "the_cell's_moment_μB": 0, "highest_filled_orbital": {"eV": -0.2, "percent_on_the_guest": 0}, "lowest_empty_orbital": {"eV": 6.18, "percent_on_the_guest": 29}}, "-1": {"is_settled": false, "nearest_atoms_Å": {"N": [2.05, 2.05, 2.07, 2.69]}, "guest_off_its_site_Å": 1.66, "largest_move_of_a_host_atom_Å": 0.25, "the_cell's_moment_μB": 0, "highest_filled_orbital": {"eV": 1.18, "percent_on_the_guest": 6}, "lowest_empty_orbital": {"eV": 6.99, "percent_on_the_guest": 29}}, "-2": {"is_settled": false, "nearest_atoms_Å": {"N": [2.06, 2.07, 2.31], "Si": [2.74]}, "guest_off_its_site_Å": 1.71, "largest_move_of_a_host_atom_Å": 0.29, "the_cell's_moment_μB": 1, "moment_on_the_guest_μB": 0.37, "highest_filled_orbital": {"eV": 4.12, "percent_on_the_guest": 34}, "lowest_empty_orbital": {"eV": 6.71, "percent_on_the_guest": 32}}, "-3": {"is_settled": false, "nearest_atoms_Å": {"N": [2.07, 2.1, 2.49], "Si": [2.53]}, "guest_off_its_site_Å": 1.72, "largest_move_of_a_host_atom_Å": 0.36, "the_cell's_moment_μB": 0, "highest_filled_orbital": {"eV": 3.77, "percent_on_the_guest": 30}, "lowest_empty_orbital": {"eV": 7.38, "percent_on_the_guest": 22}}, "-4": {"is_settled": false, "nearest_atoms_Å": {"N": [2.11, 2.17, 2.22], "Si": [2.48, 2.49]}, "guest_off_its_site_Å": 0.61, "largest_move_of_a_host_atom_Å": 1.6, "the_cell's_moment_μB": 1, "moment_on_the_guest_μB": 0.38, "highest_filled_orbital": {"eV": 3.62, "percent_on_the_guest": 34}, "lowest_empty_orbital": {"eV": 5.96, "percent_on_the_guest": 31}}, "-5": {"is_settled": false, "nearest_atoms_Å": {"N": [2.19, 2.23, 2.65], "Si": [2.47, 2.52]}, "guest_off_its_site_Å": 0.6, "largest_move_of_a_host_atom_Å": 1.59, "the_cell's_moment_μB": 0, "highest_filled_orbital": {"eV": 3.1, "percent_on_the_guest": 29}, "lowest_empty_orbital": {"eV": 7.14, "percent_on_the_guest": 17}}}}}, "structure": {"host": {"relaxed_in": "r²SCAN", "relaxed_by": "our DFT code", "cell": {"a": 7.753, "c": 5.62}, "sites": [["Si", "6c", 0.082, 0.5124, 0], ["Si", "6c", 0.0863, 0.8328, 0.2922], ["N", "2a", 0, 0, 0.2929], ["N", "2b", "1/3", "2/3", 0.9444], ["N", "6c", 0.0034, 0.6852, 0.0387], ["N", "6c", 0.0456, 0.3902, 0.2727]], "starting_structure": "a calculated one from the Materials Project"}, "defect_in_r²SCAN": {"supercell_vectors_Å": [[3.876, -6.714, 5.62], [-7.753, 0.0, 5.62], [-3.876, -6.714, -5.62]], "the_16_nearest_atoms_from_the_guest_by_charge_Å": {"+1": [["N", -0.43, -1.24, -1.42], ["N", 1.45, 1.24, -0.35], ["N", 0.17, -0.85, 1.76], ["N", -1.44, 1.29, 0.29], ["N", 2.39, -1.21, 0.25], ["Si", 1.66, -1.73, 1.75], ["Si", 2.95, 0.45, 0.05], ["Si", -2.31, 1.66, -1.15], ["N", -1.35, 1.16, -2.52], ["Si", 1.11, 2.89, 0.06], ["Si", -1.06, -0.52, -2.87], ["Si", -1.28, 2.25, 1.72], ["Si", -1.04, -0.49, 2.95], ["Si", -0.34, -2.95, -1.16], ["N", 0.27, 3.01, 1.58], ["N", -1.35, 1.21, 3.09]], "-1": [["N", 0.02, 2.06, 0.0], ["N", 1.16, -0.45, -1.64], ["N", 1.5, -0.13, 1.44], ["N", -1.07, -0.35, 2.4], ["N", 0.37, -2.65, -0.04], ["Si", 0.52, 0.31, 2.75], ["Si", 1.21, -2.15, -1.51], ["Si", -0.76, 2.47, -1.43], ["N", -2.24, 1.52, -1.53], ["Si", 0.53, 0.28, -3.06], ["Si", 0.25, 2.98, 1.41], ["Si", -1.3, -3.16, -0.24], ["N", 0.11, 1.97, -2.84], ["Si", 3.05, -0.88, 1.38], ["N", 0.16, 1.99, 2.84], ["N", -2.1, -2.32, -1.52]], "-2": [["N", 0.11, 2.05, 0.22], ["N", 1.36, -0.56, -1.48], ["N", 1.64, -0.16, 1.62], ["Si", -0.67, 2.35, -1.24], ["N", 0.48, -2.77, 0.12], ["N", -0.98, -0.41, 2.62], ["Si", 0.62, 0.22, -2.81], ["Si", 1.32, -2.23, -1.32], ["Si", 0.62, 0.23, 2.88], ["N", -2.24, 1.52, -1.38], ["N", 0.22, 1.92, -2.67], ["N", -0.97, -0.44, -3.16], ["Si", 0.35, 2.93, 1.62], ["N", -2.01, -2.38, -1.33], ["Si", -1.2, -3.24, -0.06], ["Si", -3.31, 1.17, -0.06]], "-3": [["N", 0.16, 2.05, 0.37], ["N", 1.5, -0.64, -1.38], ["N", 1.73, -0.16, 1.75], ["Si", -0.58, 2.22, -1.14], ["Si", 0.63, 0.24, -2.58], ["N", 0.53, -2.85, 0.21], ["N", -0.94, -0.45, 2.73], ["Si", 1.37, -2.29, -1.21], ["N", -2.24, 1.5, -1.29], ["Si", 0.67, 0.19, 2.96], ["N", -0.94, -0.47, -3.05], ["N", 0.3, 1.96, -2.61], ["N", -1.98, -2.42, -1.23], ["Si", 0.39, 2.91, 1.75], ["Si", -3.27, 1.14, 0.04], ["Si", -1.15, -3.27, 0.04]], "-5, not settled": [["N", 1.56, 1.39, -0.78], ["N", -1.01, 1.98, -0.3], ["Si", -0.77, -0.2, 2.35], ["Si", 1.74, -1.39, 1.2], ["N", 0.18, -1.7, 2.03], ["N", 0.3, -1.12, -2.51], ["Si", -0.06, -2.57, -1.73], ["Si", -1.08, 2.63, 1.24], ["N", 2.97, -0.98, -0.17], ["Si", 3.08, 0.71, -0.44], ["N", -0.92, -3.05, -0.27], ["Si", 1.15, 3.0, -0.44], ["Si", -2.0, 2.02, -1.63], ["N", -1.26, 1.59, 2.6], ["N", -2.39, -0.88, 2.16], ["Si", -0.77, -0.19, -3.38]]}}}, "notes": {"on all the methods": ["Charges from +1 to −5 were calculated, in a supercell of 84 atoms whose images lie 9.6 Å apart. There, at one mean-value k-point, away from Γ, VASP relaxed 165 defect structures with PBEsol, and then, with r²SCAN, the best at each charge that the defect held. A relaxation stops, often at its first step in the second functional, once it is predicted to gain under 4 meV more in the first or 8 meV in the second (16 after its first step), and that gain is counted. One that runs out of steps may have up to 50 meV left. The size correction (after Kumagai and Oba) uses a static permittivity of 7.6 to 7.8 by axis. Of the structures in PBEsol, 68 began from random distortions on the reported site, at charges of +1, 0, −1, −2, −3, −4 and −5. Where PBEsol left other forms near the best there, the lowest few were relaxed in r²SCAN too. Last, nine in PBEsol began from the best structure of a nearby charge. That stage found no clearly lower state that is counted. Since the first supercell's size can decide between close structures, three more of them, at charges of −3 and −5, were relaxed in r²SCAN in a larger one too. So was one that came of relaxing a winner's structure at a nearby charge in the first supercell, at a charge of −4. For the charge −3 such a structure lies 0.36 eV (6% of HSE06's gap) below the earlier choice there, and 0.21 eV below it in the first supercell. It takes that one's place in both cells. For the charge −5 such a structure lies 0.19 eV (3% of HSE06's gap) below the earlier choice there, and 0.11 eV below it in the first supercell. It takes that one's place in both cells. A structure that was replaced didn't go on to the hybrids, in which it could be the lower. Each of two sites of Si had its own search through the charges. The numbers here are for the site Si1, on which the defect costs least in r²SCAN, to within 0.05 eV, at a charge of −1.", "The levels on the other site are only for information, and are from r²SCAN's energies in the first supercell, counted from HSE06's valence-band top. On Si2 it costs 0.42 eV more in mid-gap, and has (+1/0) at 3.49 eV; (0/−1) at 3.75 eV; (−1/−3) at 5.10 eV; (−3/−4) at 5.41 eV.", "Only the nearest neighbours are listed, so longer bonds may be left out.", "An element's sites are numbered in the order in which the structure lists them.", "Every value leaves out spin–orbit coupling, which in r²SCAN hardly changes the host's gap.", "The host was relaxed with its symmetry kept. On a coarser k-mesh that both codes took, VASP's gap with the supercell's PAW files differs from our DFT code's in HSE06 by +0.006 eV (+0.1%), and in DD-RSH-CAM by +0.043 eV (+0.6%). The conduction-band bottom is set by our DFT code's gap, so depths below it from VASP's cells would change by as much against VASP's own.", "DD-RSH-CAM's share of exact exchange comes from the electronic permittivity in r²SCAN, and wasn't made self-consistent. Fitted to the screening in the random-phase approximation on r²SCAN's bands, its inverse range is 1.46 Å⁻¹.", "The search can still miss a lower structure. In 91 settled defects of a random sample, twelve further random starting structures at each charge that they held lowered the least energy at some Fermi level by over 0.1 eV in 11, in r²SCAN's first supercell. The median of those falls was 0.4 eV (17% of the gap), and the largest 1.9 eV. Counting unstable charges too, 27 of 424 states fell by over 0.1 eV. This record's values include no such further random structures.", "To scale any error here, 0.1 eV is 1.6% of this crystal's gap in HSE06. The tests and other runs of ours that the methods' notes cite mostly used earlier builds of the programs."], "on r²SCAN": ["Aligned by the mean electrostatic potential, HSE06's valence-band top lies 0.71 eV below r²SCAN's, and its conduction-band bottom 0.09 eV above r²SCAN's, whose gap is 5.33 eV with the supercell's settings. Unless it is said below, a deep level stays put while those edges move, so its depth changes by that edge's shift.", "With r²SCAN, VASP also relaxed the states that are stable or nearly so in a larger supercell, of 168 atoms whose images lie 13.4 Å apart, and corrected them likewise. That changed their energies by −0.01 eV at +1, −0.03 eV at 0, −0.03 eV at −1, −0.10 eV at −2, −0.17 eV at −3, −0.04 eV at −4 and −0.02 eV at −5. The results include those changes, while the structures and the relaxation that follows a capture are the first cell's. Any other charge takes the change of the nearest one that was repeated, or of that one's earlier structure where the larger cell chose another. Counting from the valence-band top, and with the structures that the larger cell chose, the first cell alone gave (+1/−1) at 3.15 eV; (−1/−2) at 5.54 eV; (−2/−3) at 5.72 eV; (−3/−4) at 5.83 eV; (−4/−5) at 5.91 eV. Not all of that is settled.", "The level (+1/−1) takes more than one electron at once (negative U), and there the charge 0 lies 0.38 eV higher.", "At a charge of +1, it has 4 N at 1.93 to 1.96 Å, where Si had 4 N at 1.74 Å. At a charge of −1, it has 3 N at 2.06 to 2.09 Å, where Si had 4 N at 1.74 Å (of which 1 N is now 3.52 Å away), and lies 1.7 Å off the site. At a charge of −2, with one unpaired electron and 44% of the atoms' spin on one Sb, it has 3 N at 2.07 to 2.31 Å, where Si had 4 N at 1.74 Å (of which 1 N is now 3.53 Å away), and lies 1.7 Å off the site. At a charge of −3, it has 3 N at 2.09 to 2.46 Å, where Si had 4 N at 1.74 Å (of which 1 N is now 3.53 Å away), and lies 1.7 Å off the site. At a charge of −5, it has 3 N at 2.23 to 2.65 Å and 2 Si at 2.48 to 2.53 Å, where Si had 4 N at 1.74 Å (of which 1 N is now 2.76 Å away), and lies 0.6 Å off the site, and one N atom has moved 1.6 Å away from the defect's site.", "At a charge of 0 the defect can capture an electron from the conduction-band bottom, which frees 3.37 eV. The atoms then move, by 15.4 amu^½ Å in mass-weighted distance, and give 1.98 eV to phonons, so the emission peaks at 1.39 eV. Of that relaxation, 0.18 eV is the correction for the cell's size, mostly for the ions' polarisation beyond it. The motion and its forces are only those within the cell. Any error in HSE06's gap passes into these energies. So this capture's relaxation probably includes a step from one well to another, which one pair of parabolas doesn't describe, and no phonon energy, Huang–Rhys factor, barrier or width is given. This capture is at the level (0/−1), 2.76 eV above the valence-band top and 3.37 eV below the conduction-band bottom. That isn't among the levels above, since the state at a charge of 0 misses being stable by 0.38 eV where it comes nearest. In that state, with one unpaired electron and 91% of the atoms' spin on one Sb and three N, it has 4 N at 2.03 Å, where Si had 4 N at 1.74 Å, and lies 0.3 Å off the site. The electron is taken from its band's edge, though by this method it first traps itself in this crystal, by 0.35 eV, which would lower the zero-phonon line by as much. In our tests of an earlier version of this method in GaN, emission peaks were 0.15 to 0.9 eV too low, or 4 to 26% of its gap.", "At a charge of −5 the correction for the cell's size is 4.2 eV. It takes the charge as a point, and hasn't been tested here at so high a charge, so what rests on that state is less sure than usual. The search stops at a charge of −5, though the defect may have room for more electrons. So a level may be missing, and the formation energy too high where the Fermi level is high.", "At a charge of −5, but for the move of the conduction-band bottom to HSE06's, electrons are bound hardly more deeply than in the perfect crystal, if at all, and may lie on the host. So that charge isn't counted. Whether a charge more negative than −3 is stable isn't known, since that turns on an energy that this method can't give.", "These numbers aren't settled, and are only for information. With the Fermi level at the valence-band top, the formation energy came out at 25.26 eV at a charge of −4 and 31.19 eV at −5. Counted from the valence-band top, the runs put the level (−3/−5) at 5.94 eV.", "N₂ is taken as no richer than at 1000 K and 1 bar, and all else is at 0 K.", "The size correction reaches 1.9 eV in the first supercell, so the energy at a charge of −3 is less sure. By this method, the last electron at a charge of −3 is bound hardly more deeply, if at all, than one that traps itself in the perfect crystal, which gains 0.35 eV with its self-interaction avoided. So it may belong or pass to the host, and that charge may not be stable. The charge −2 is stable by only 0.08 eV, which is within this method's error, so it may not be stable at all. HSE06 often makes so wide a gap too narrow, by a few tenths of an eV or, in the widest, by over 2 eV, so levels may lie further from one edge or both than is given, and one just inside the true gap may be missed. The edges' error also passes into the formation energies of charged states, and of those with a shallow or localised carrier.", "The chemical potentials rest on energies at 0 K in r²SCAN, by our DFT code, of the elements, the host and any competing phases, each relaxed within its symmetry and searched for lower magnetic states in small cells. Those phases were picked from lists of known and predicted crystals by earlier calculations and learned potentials' estimates, so one may have been missed. Unmeasured cells that seem to be only the host with a little of the guest weren't counted."], "on HSE06": ["Our DFT code then relaxed the perfect cell and seven of the defect's structures in HSE06, on the same lattice. The perfect cell's atoms moved by up to 0.01 Å, which gained 0.01 eV, and the defect's structures were given the same moves beforehand. The valence-band top and the gap of 6.13 eV are HSE06's by our DFT code for the crystal's own cell, whose atoms were relaxed likewise, but on a k-mesh and with its symmetry kept. That hardly changed the gap.", "The study in r²SCAN has these doubts. At a charge of −5, but for the move of the conduction-band bottom to HSE06's, electrons are bound hardly more deeply than in the perfect crystal, if at all, and may lie on the host. So that charge isn't counted. Whether a charge more negative than −3 is stable isn't known, since that turns on an energy that this method can't give. The hybrid started only from its structures, so a level beside a charge of −5 isn't settled here either.", "At each structure's end our DFT code searched for a lower electronic state, with the net spin free. The atoms were held in that search, so it can miss a state that is lower only once they have moved. For the states that count it found none more than 0.03 eV lower.", "With r²SCAN, VASP also relaxed the states that are stable or nearly so in a larger supercell, of 168 atoms whose images lie 13.4 Å apart, and corrected them likewise. That changed their energies by −0.01 eV at +1, −0.03 eV at 0, −0.03 eV at −1, −0.10 eV at −2, −0.17 eV at −3, −0.04 eV at −4 and −0.02 eV at −5. HSE06 wasn't run in that cell, and its energies at those charges are given the same changes. Any other charge takes the change of the nearest one that was repeated, or of that one's earlier structure where the larger cell chose another.", "As the Fermi level rises through the gap, the defect's charge seems to go from +1 to −1, then −2, then −3, then −4, then −5. (+1/−1) lies 3.16 eV above the valence-band top and 2.97 eV below the conduction-band bottom. It takes more than one electron at once (negative U), and there the charge 0 lies 0.43 eV higher. (−1/−2) lies 5.43 eV above the valence-band top and 0.71 eV below the conduction-band bottom. (−2/−3) lies 5.49 eV above the valence-band top and 0.64 eV below the conduction-band bottom. (−3/−4) lies 5.70 eV above the valence-band top and 0.43 eV below the conduction-band bottom. (−4/−5) isn't settled, and came out 5.75 eV above the valence-band top and 0.38 eV below the conduction-band bottom.", "Counting from the valence-band top, the study from r²SCAN's energies, in the same gap, has (+1/−1) at 3.14 eV; (−1/−2) at 5.47 eV; (−2/−3) at 5.64 eV; (−3/−5) at 5.94 eV. Not all of that study's levels are settled.", "At a charge of +1, it has 4 N at 1.91 to 1.94 Å, where Si had 4 N at 1.74 Å. At a charge of −1, it has 3 N at 2.07 Å, where Si had 4 N at 1.74 Å (of which 1 N is now 3.51 Å away), and lies 1.7 Å off the site. At a charge of −2, with one unpaired electron and 38% of the atoms' spin on one Sb, it has 3 N at 2.06 to 2.31 Å, where Si had 4 N at 1.74 Å (of which 1 N is now 3.55 Å away), and lies 1.8 Å off the site. At a charge of −3, it has 3 N at 2.07 to 2.47 Å, where Si had 4 N at 1.74 Å (of which 1 N is now 3.52 Å away), and lies 1.7 Å off the site. At a charge of −4, with one unpaired electron and 37% of the atoms' spin on one Sb, it has 3 N at 2.13 to 2.22 Å and 2 Si at 2.48 Å, where Si had 4 N at 1.74 Å (of which 1 N is now 2.65 Å away), and lies 0.6 Å off the site, and one N atom has moved 1.6 Å away from the defect's site.", "The defect's own relaxation in HSE06 gained 0.02 eV at +1, 0.01 eV at 0, 0.01 eV at −1, 0.01 eV at −2, 0.02 eV at −3, 0.01 eV at −4 and 0.02 eV at −5.", "The following capture's numbers are only for information, and aren't settled, since one of its two states isn't counted as stable. At a charge of 0 the defect can capture an electron from the conduction-band bottom, which frees 3.40 eV. The atoms then move, by 15.5 amu^½ Å in mass-weighted distance, and give 1.99 eV to phonons, so the emission peaks at 1.41 eV. Of that relaxation, 0.18 eV is the correction for the cell's size, mostly for the ions' polarisation beyond it. The motion and its forces are only those within the cell. Any error in HSE06's gap passes into these energies. So this capture's relaxation probably includes a step from one well to another, which one pair of parabolas doesn't describe, and no phonon energy, Huang–Rhys factor, barrier or width is given. This capture is at the level (0/−1), 2.73 eV above the valence-band top and 3.40 eV below the conduction-band bottom. That isn't among the levels above, since the state at a charge of 0 misses being stable by 0.43 eV where it comes nearest. In that state, with one unpaired electron and 69% of the atoms' spin on one Sb and two N, it has 4 N at 2.00 to 2.03 Å, where Si had 4 N at 1.74 Å, and lies 0.3 Å off the site.", "At a charge of −5 the correction for the cell's size is 5.1 eV. It takes the charge as a point, and hasn't been tested here at so high a charge, so what rests on that state is less sure than usual. The search stops at a charge of −5, though the defect may have room for more electrons. So a level may be missing where the Fermi level is high.", "The charges −2 and −3 are stable by 0.10 eV at most, which is within this method's error, so they may not all be stable. In the study in r²SCAN, the last electron at a charge of −3 and −4 is bound hardly more deeply, if at all, than one that traps itself in the perfect crystal, which gains 0.35 eV with its self-interaction avoided. So it may belong or pass to the host, and those charges may not be stable. HSE06 often makes so wide a gap too narrow, by a few tenths of an eV or, in the widest, by over 2 eV, so levels may lie further from one edge or both than is given, and one just inside the true gap may be missed."], "on DD-RSH-CAM": ["Our DFT code then relaxed the perfect cell and seven of the defect's structures in DD-RSH-CAM, on the same lattice. The perfect cell's atoms moved by up to 0.02 Å, which gained 0.04 eV, and the defect's structures were given the same moves beforehand. The valence-band top and the gap of 7.26 eV are DD-RSH-CAM's by our DFT code for the crystal's own cell, whose atoms were relaxed likewise, but on a k-mesh and with its symmetry kept. That widened the gap by 0.02 eV. DD-RSH-CAM's share of exact exchange falls from 100% at short range to 25% at long range, which is the inverse of the crystal's electronic permittivity, and is half way between at 0.3 Å.", "The study in r²SCAN has these doubts. At a charge of −5, but for the move of the conduction-band bottom to HSE06's, electrons are bound hardly more deeply than in the perfect crystal, if at all, and may lie on the host. So that charge isn't counted. Whether a charge more negative than −3 is stable isn't known, since that turns on an energy that this method can't give. The hybrid started only from its structures, so a level beside a charge of −5 isn't settled here either.", "At each structure's end our DFT code searched for a lower electronic state, with the net spin free. The atoms were held in that search, so it can miss a state that is lower only once they have moved. For the states that count it found none more than 0.03 eV lower.", "With r²SCAN, VASP also relaxed the states that are stable or nearly so in a larger supercell, of 168 atoms whose images lie 13.4 Å apart, and corrected them likewise. That changed their energies by −0.01 eV at +1, −0.03 eV at 0, −0.03 eV at −1, −0.10 eV at −2, −0.17 eV at −3, −0.04 eV at −4 and −0.02 eV at −5. DD-RSH-CAM wasn't run in that cell, and its energies at those charges are given the same changes. Any other charge takes the change of the nearest one that was repeated, or of that one's earlier structure where the larger cell chose another.", "As the Fermi level rises through the gap, the defect's charge seems to go from +1 to −1, then −2, then −3, then −4, then −5. (+1/−1) lies 3.96 eV above the valence-band top and 3.30 eV below the conduction-band bottom. It takes more than one electron at once (negative U), and there the charge 0 lies 0.36 eV higher. (−1/−2) lies 6.15 eV above the valence-band top and 1.11 eV below the conduction-band bottom. (−2/−3) lies 6.22 eV above the valence-band top and 1.04 eV below the conduction-band bottom. (−3/−4) lies 6.37 eV above the valence-band top and 0.89 eV below the conduction-band bottom. (−4/−5) isn't settled, and came out 6.46 eV above the valence-band top and 0.80 eV below the conduction-band bottom.", "Counting from the valence-band top, the study from r²SCAN's energies, in HSE06's gap of 6.1 eV, has (+1/−1) at 3.14 eV; (−1/−2) at 5.47 eV; (−2/−3) at 5.64 eV; (−3/−5) at 5.94 eV. That puts (+1/−1) 2.99 eV, (−1/−2) 0.66 eV, (−2/−3) 0.49 eV and (−3/−5) 0.19 eV below HSE06's conduction-band bottom. Not all of that study's levels are settled.", "At a charge of +1, it has 4 N at 1.91 to 1.94 Å, where Si had 4 N at 1.74 Å. At a charge of −1, it has 3 N at 2.05 to 2.07 Å, where Si had 4 N at 1.74 Å (of which 1 N is now 3.49 Å away), and lies 1.7 Å off the site. At a charge of −2, with one unpaired electron and 37% of the atoms' spin on one Sb, it has 3 N at 2.06 to 2.31 Å, where Si had 4 N at 1.74 Å (of which 1 N is now 3.52 Å away), and lies 1.7 Å off the site. At a charge of −3, it has 3 N at 2.07 to 2.49 Å, where Si had 4 N at 1.74 Å (of which 1 N is now 3.51 Å away), and lies 1.7 Å off the site. At a charge of −4, with one unpaired electron and 38% of the atoms' spin on one Sb, it has 3 N at 2.11 to 2.22 Å and 2 Si at 2.48 Å, where Si had 4 N at 1.74 Å (of which 1 N is now 2.65 Å away), and lies 0.6 Å off the site, and one N atom has moved 1.6 Å away from the defect's site.", "The defect's own relaxation in DD-RSH-CAM gained 0.03 eV at +1, 0.02 eV at 0, 0.02 eV at −1, 0.02 eV at −2, 0.04 eV at −3, 0.03 eV at −4 and 0.04 eV at −5.", "The following capture's numbers are only for information, and aren't settled, since one of its two states isn't counted as stable. At a charge of 0 the defect can capture an electron from the conduction-band bottom, which frees 3.66 eV. The atoms then move, by 15.1 amu^½ Å in mass-weighted distance, and give 1.90 eV to phonons, so the emission peaks at 1.77 eV. Of that relaxation, 0.18 eV is the correction for the cell's size, mostly for the ions' polarisation beyond it. The motion and its forces are only those within the cell. Any error in DD-RSH-CAM's gap passes into these energies. So this capture's relaxation probably includes a step from one well to another, which one pair of parabolas doesn't describe, and no phonon energy, Huang–Rhys factor, barrier or width is given. This capture is at the level (0/−1), 3.60 eV above the valence-band top and 3.66 eV below the conduction-band bottom. That isn't among the levels above, since the state at a charge of 0 misses being stable by 0.36 eV where it comes nearest. In that state, with one unpaired electron and 70% of the atoms' spin on one Sb and two N, it has 4 N at 2.01 Å, where Si had 4 N at 1.74 Å, and lies 0.3 Å off the site.", "At a charge of −5 the correction for the cell's size is 5.1 eV. It takes the charge as a point, and hasn't been tested here at so high a charge, so what rests on that state is less sure than usual. The search stops at a charge of −5, though the defect may have room for more electrons. So a level may be missing where the Fermi level is high.", "The charges −2 and −3 are stable by 0.08 eV at most, which is within this method's error, so they may not all be stable. In the study in r²SCAN, the last electron at a charge of −3 and −4 is bound hardly more deeply, if at all, than one that traps itself in the perfect crystal, which gains 0.35 eV with its self-interaction avoided. So it may belong or pass to the host, and those charges may not be stable."]}, "run_times": ["HSE06 single point, with a search for lower states, in our DFT code, 2 runs (84 atoms): 99 to 182 s each on 8 vCPUs (AMD EPYC).", "HSE06 relaxation, with a search for lower states, in our DFT code, 8 runs (84 atoms): 106 to 606 s each on 8 vCPUs (AMD EPYC, Intel Xeon).", "HSE06 band edges of the host in our DFT code (28 atoms): 16 s on 16 vCPUs (AMD EPYC).", "HSE06 relaxation of the host's own cell in our DFT code (28 atoms): 45 s on 8 vCPUs (AMD EPYC).", "HSE06 band edges of the host in our DFT code (28 atoms): 135 s on 8 vCPUs (Intel Xeon).", "DD-RSH-CAM single point, with a search for lower states, in our DFT code, 2 runs (84 atoms): 237 to 274 s each on 8 vCPUs (AMD EPYC, Intel Xeon).", "DD-RSH-CAM relaxation, with a search for lower states, in our DFT code, 8 runs (84 atoms): 117 to 1,545 s each on 8 vCPUs (AMD EPYC, Intel Xeon).", "DD-RSH-CAM band edges of the host in our DFT code (28 atoms): 34 s on 16 vCPUs (AMD EPYC).", "DD-RSH-CAM relaxation of the host's own cell in our DFT code (28 atoms): 90 s on 8 vCPUs (AMD EPYC).", "DD-RSH-CAM band edges of the host in our DFT code (28 atoms): 92 s on 8 vCPUs (AMD EPYC).", "HSE06 single point of a reference in our DFT code, 2 runs (2 atoms): 13 to 39 s each on 8 vCPUs (AMD EPYC).", "r²SCAN single point, with a search for lower states, in our DFT code, 6 runs (84 atoms): 33 to 110 s each on 8 vCPUs (AMD EPYC, Intel Xeon).", "r²SCAN single point of a reference in our DFT code, 2 runs (2 atoms): 3 to 6 s each on 8 vCPUs (AMD EPYC).", "G₀W₀ of the host in our DFT code (28 atoms): 11 s on 16 vCPUs (AMD EPYC).", "G₀W₀ of a doped supercell in our DFT code, 4 runs (84 atoms): 44 to 272 s each on 16 vCPUs (AMD EPYC, Intel Xeon)."]}